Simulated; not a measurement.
{"formula": "Ba12RhAu5", "space_group": "C2/m", "property": "Bader charges", "method": {"name": "r²SCAN+rVV10, with Bader's analysis of the density", "program": "our DFT code", "known_error": "In our tests on over 100 crystals, our DFT code's and VASP's mean charges of an element differed by 0.01 e in the median, and by about 0.3 e at most, in perchlorates, where our DFT code's match a calculation with all the electrons."}, "notes": ["Sites are numbered by element in the order of the structure's list, and are given only where an element's atoms differ by 0.05 e or more.", "A Bader charge is not an oxidation state: in a salt it's usually smaller, and in an alloy it also counts how the atoms share the space.", "Our own script averages the atoms' charges, and gives any maximum of the density on a bond between two like atoms of a non-metal or metalloid to those atoms.", "Electrons between the atoms, as in an electride, count as an atom's unless the density has a maximum there.", "The values leave out spin–orbit coupling."], "values": {"mean_charges_e": {"Ba": 0.82, "Rh": -1.89, "Au": -1.59}, "charges_of_unlike_sites_e": {"Ba1": 0.73, "Ba2": 0.82, "Ba3": 0.87, "Ba4": 0.82, "Au1": -1.62, "Au2": -1.55, "Au3": -1.62}, "mean_basin_volumes_Å3": {"Ba": 47.6, "Rh": 42.4, "Au": 47.9}}, "structure": {"cell": {"a": 8.096, "b": 14.013, "c": 15.267, "beta": 100.18}, "sites": [["Ba", "4i", 0.1282, 0, 0.3841], ["Ba", "4i", 0.2754, 0, 0.8871], ["Ba", "8j", 0.1265, 0.3334, 0.379], ["Ba", "8j", 0.1943, 0.1567, 0.1128], ["Rh", "2a", 0, 0, 0], ["Au", "2d", 0, 0.5, 0.5], ["Au", "4g", 0, 0.3334, 0], ["Au", "4h", 0, 0.1685, 0.5]], "relaxed_in": "r²SCAN+rVV10", "starting_structure": "a calculated one from the Alexandria database"}, "ground_state": {"method": "r²SCAN+rVV10", "program": "our DFT code", "energy_above_hull_meV_per_atom": 22, "magnetic_order": "none"}, "run_times": {"this_property": ["Our DFT code, r²SCAN+rVV10 single point with Bader charges (18 atoms, 135 k-points): 52 s on 16 vCPUs (Intel Xeon)."]}}